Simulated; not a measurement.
{"formula": "CuCrHfSe4", "space_group": "Imma", "property": "magnetic ground state among collinear orders", "method": {"name": "r²SCAN", "program": "dft", "known_error": "On insulators without a U in our tests, it told rightly whether a magnet has a net moment or is an antiferromagnet in 124 of 135, missed measured ordered moments by 0.4 μB on average, and gave an order to 9 of 22 that really have none. Its competing phases and elements may have used any of our builds. Put on one zero, their energies agreed within 0.13 meV per atom in nine of ten, but about one magnetic run in fifty ended in another state."}, "notes": ["The moments are spins alone, and a site's is that within a sphere whose radius is about 0.4 of its atom's shortest bond.", "A label such as Se2 counts that element's sites, in the structure's order.", "The values with spin–orbit coupling rest on a further run, with no atom moved and the spins started along c. All the others leave it out.", "The ground state's band edges weren't searched for again with spin–orbit coupling, so its gap with that may be too wide. The ground state's two gaps alone don't show whether spin–orbit coupling has inverted the bands."], "caution": "Some of these results are doubtful; see the notes after them.", "values": {"magnetic_order": "antiferromagnetic", "kind_of_order_is_decided_in_this_method": true, "net_moment_μB_per_formula_unit": 0.0, "site_moments_μB": {"Cr": [2.95, -2.95], "Se2": [0.06, -0.06]}, "with_spin_orbit": {"sizes_of_spin_moments_μB": {"Cr": 2.95}}, "without_it_on_the_same_k_points": {"sizes_of_spin_moments_μB": {"Cr": 2.95}}, "list_of_orders": [{"order": "the ground state's order (spins opposed in none of the Cr–Cr pairs at 3.79 Å and all at 6.52 Å)", "energy_meV_per_magnetic_atom": -10.5}, {"order": "spins opposed in none of the Cr–Cr pairs at 3.79 Å and half at 6.52 Å", "energy_meV_per_magnetic_atom": -6.3}, {"order": "parallel spins", "energy_meV_per_magnetic_atom": 0}, {"order": "spins opposed in half of the Cr–Cr pairs at 3.79 Å and half at 6.52 Å", "energy_meV_per_magnetic_atom": 4.0}, {"order": "spins opposed in all of the Cr–Cr pairs at 3.79 Å and none at 6.52 Å", "energy_meV_per_magnetic_atom": 15.3}]}, "structure": {"cell": {"a": 7.539, "b": 7.582, "c": 10.635}, "sites": [["Cu", "4e", 0, 0.25, 0.6201], ["Cr", "4a", 0, 0, 0], ["Hf", "4c", 0.25, 0.25, 0.25], ["Se", "8h", 0, 0.0024, 0.2427], ["Se", "8i", 0.2314, 0.25, 0.0003]], "relaxed_in": "r²SCAN", "starting_structure": "a calculated one from the Materials Project"}, "ground_state": {"method": "r²SCAN", "program": "dft", "energy_above_hull_meV_per_atom": 5}, "notes_on_the_results": {"notes": ["By their coarse meshes of k-points, the list's energies can be several meV off.", "Spins are parallel out to 3.79 Å, and opposed in all of the Cr–Cr pairs at 6.52 Å and in 4/5 at 7.54 Å. The spins form alternating (001) layers, 5.3 Å apart.", "This is the lowest state found from eight collinear starts. The list's distances and energies, per Cr, are from rougher runs with fewer k-points, on the structure relaxed from parallel spins. With the full k-points, and relaxed only where that promised a gain, this state lies 10.5 meV per Cr below parallel spins. Relaxing this order promised next to no gain, so its structure is the one to which the parallel start relaxed. The list leaves out further states, from +18.6 up.", "Calculated moments can open a gap as narrow as this crystal's in one that is really a metal, as r²SCAN's do in TaSe₂, though a real gap may also be wider."]}}